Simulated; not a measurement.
{"formula": "Fe2AuAl3", "space_group": "P4/mmm", "property": "surface energy and work function", "of": {"face": "(1 0 1)", "terminations": ["half a plane of Al, with AuAl at 0.85 Å beneath it as cut", "half a plane of Al, with Fe at 0.11 Å beneath it as cut"]}, "method": {"name": "r²SCAN on a slab", "program": "dft", "known_error": "In our r²SCAN tests on four faces of Fe and Ni, work functions were 0.25 to 1.0 eV too low, and Fe's mean surface energy matched measurement; other magnets' are untested."}, "notes": ["The slab was started in the crystal's magnetic order, and no other was tried at the face.", "The surface stress is rough: in our test on one face of a metal, it went from 0.8 to 1.9 N/m with the mesh and the thickness.", "The moments are sizes, for each element's outermost atoms, however deep those lie. Each is within a sphere whose radius is about 0.4 of its atom's shortest bond, so a change in that bond at the face changes the value by that alone.", "The cut leaves half of one plane on each side, and a face that ends in a whole plane can have very different values.", "The cut breaks 28.2 Fe–Al (2.46 to 2.55 Å), 14.1 Au–Al (2.76 Å), 12.4 Al–Al (2.73 to 2.97 Å), 3.5 Au–Au (2.97 Å) and 3.5 Fe–Au (3.08 Å) bonds per nm², for the two new faces together.", "The slab's two sides differ, so its energy and stress are their means, and any pair of numbers is in the order of the terminations.", "The slab is bare and stoichiometric. A learned potential (PET-OMat) chose its cut and starting positions, from which r²SCAN relaxed it, with its middle held. A reconstruction may have been missed, and no other thickness was tried.", "The values leave out spin–orbit coupling.", "The remaining notes are on the crystal's structure and ground state.", "r²SCAN puts the magnetic metals Cr, Fe and Co too low in energy beside many of their compounds, so one that has been made can seem unstable, most of all where that element is among its competing phases.", "r²SCAN can give a metal moments that are too large, or that the real one lacks, and can choose the wrong order."], "values": {"mean_surface_energy_J_per_m2": 1.71, "work_function_eV": [4.25, 4.24], "mean_tensile_surface_stress_averaged_over_directions_N_per_m": 2.2, "outer_atoms_move_out_from_slab_middle_A": [{"Al": -0.11}, {"Al": 0.01}], "moment_within_spheres_of_topmost_atoms_μB": [{"Fe": {"least": 1.55, "greatest": 2.41}}, {"Fe": 2.83}], "their_moment_within_spheres_in_the_crystal_μB": [{"Fe": 1.65}, {"Fe": 1.65}]}, "structure": {"cell": {"a": 2.972, "c": 9.06}, "sites": [["Fe", "2g", 0, 0, 0.34], ["Au", "1a", 0, 0, 0], ["Al", "1d", 0.5, 0.5, 0.5], ["Al", "2h", 0.5, 0.5, 0.1982]], "relaxed_in": "r²SCAN", "starting_structure": "a calculated one from the Alexandria database", "slab": {"atoms": 96, "thickness_A": 11.3, "surface_cell": {"a": 5.94, "b": 19.07, "gamma": 90.0}}}, "ground_state": {"method": "r²SCAN", "program": "dft", "energy_above_hull_meV_per_atom": 119, "magnetic_order": "antiferromagnetic"}, "notes_on_the_results": {"notes": ["Another cut of this face gives 1.63 J/m², as the mean of its two sides."]}, "run_times": {"this_property": ["The learned potential PET-OMat, first guess at the structure, which DFT may not use (12 atoms): 15 s on 4 vCPUs (Intel Xeon).", "The learned potential PET-OMat, screening and relaxations of candidate slabs, 4 runs: from 50 s (at most 96 atoms, 1 face) to 3.1 min (at most 96 atoms, 12 faces) on 16 vCPUs, summing to 6.2 min.", "r²SCAN relaxation in a fixed cell, 6 runs (spin-polarised, cell with vacuum): from 33 s (24 atoms, 81 k-points, 4 steps) to 15 min (96 atoms, 14 k-points, 9 steps) on 16 vCPUs (Intel Xeon), summing to 36 min.", "r²SCAN single point, 11 runs (spin-polarised): from 23 s (12 atoms, 1,352 k-points) to 8.7 min (96 atoms, 30 k-points, cell with vacuum) on 16 vCPUs (Intel Xeon), summing to 32 min.", "Together these used 20 vCPU-hours.", "These runs were for 6 cuts of its faces together."]}}